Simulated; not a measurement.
{"formula": "Cu12Sb4S13", "space_group": "I-43m", "property": "relaxed structure and ground state", "method": {"name": "r²SCAN", "program": "dft", "spin_orbit_shift_from": {"band gap": "r²SCAN+SOC", "formation energy": "r²SCAN+SOC"}, "in_general": "The crystal is relaxed with density functional theory in a plane-wave PAW code, using r²SCAN, a meta-GGA functional, with spin. DFT starts from a learned potential's guess (PET-MAD or PET-OMat) where that lies near the starting structure, and from the starting structure too where the guess goes far. A few collinear magnetic orders are tried wherever a moment survives, and the relaxation keeps the starting symmetry unless such an order lowers it. All this is at 0 K, for perfectly ordered crystals, without zero-point energy, spin–orbit coupling, a Hubbard U or long-range dispersion forces.", "caveats": ["The ground state's runs didn't search the filling of the open d or f shell, so a state of lower energy, perhaps with a gap, may have been missed."]}, "caution": "Some of these results are doubtful; see the notes after them.", "structure": {"cell": {"a": 10.306}, "sites": [["Cu", "12d", 0.25, 0.5, 0], ["Cu", "12e", 0.2222, 0, 0], ["Sb", "8c", 0.2286, 0.2286, 0.2286], ["S", "2a", 0, 0, 0], ["S", "24g", 0.1163, 0.1163, 0.635]], "relaxed_in": "r²SCAN", "starting_structure": "a measured one from the Crystallography Open Database", "before_relaxation": {"space_group": "I-43m", "cell": {"a": 10.329}, "sites": [["Cu", "12d", 0.25, 0.5, 0], ["Cu", "12e", 0.2178, 0, 0], ["Sb", "8c", 0.2313, 0.2313, 0.2313], ["S", "2a", 0, 0, 0], ["S", "24g", 0.116, 0.116, 0.6369]]}}, "values": {"volume_Å3_per_atom": 18.87, "density_g_per_cm3": 5.06, "formation_energy_eV_per_atom": -0.31, "cohesive_energy_eV_per_atom": 3.6, "band_gap_eV": 0.0, "formation_energy_with_spin_orbit_eV_per_atom": -0.308, "band_gap_with_spin_orbit_eV": 0.0, "magnetic_order": "ferromagnetic", "net_spin_moment_μB_per_formula_unit": 1.97, "largest_atomic_spin_moment_μB": 0.15}, "measured": ["Measured at 295 K: a = 10.329 Å (Pfitzner et al., Acta Crystallographica B, 1997; COD 2101864). The relaxed volume is 0.7% smaller. In the measured cell, the relaxed fractional coordinates put every atom within 0.05 Å of its measured place."], "notes_on_the_results": {"notes": ["Relaxed Cu₁₂Sb₄S₁₃: space group I-43m, 29 atoms in the primitive cell, 18.87 Å³ per atom, 5.06 g/cm³", "Neighbours: Cu1 has 4 S at 2.30 Å [CuS₄ tetrahedron]. Cu2 has 3 S (2 at 2.25 and 1 at 2.29 Å) [distorted CuS₃ trigonal plane]. Sb has 3 S at 2.46 Å [SbS₃ trigonal pyramid]. S1 has 6 Cu at 2.29 Å. S2 has 3 Cu (1 at 2.25 and 2 at 2.30 Å) and 1 Sb at 2.46 Å. The shortest Cu–Cu distance is 3.24 Å and Cu–Sb 3.33 Å.", "Formation energy: −0.310 eV per atom, from fcc Cu (space group Fm-3m), rhombohedral Sb (space group R-3m) and orthorhombic S₈ (space group Fddd).", "Magnetism: ferromagnetic, with a net moment of 1.97 μB per formula unit (μ₀M = 0.042 T). The moments within atomic spheres, whose radii are about 0.4 of each atom's shortest bond and so grow with it, are Cu1 0.15, Cu2 0.04, S2 0.04 μB. DFT often gives a metal weak moments that the real one lacks, so these may not be real.", "This is the lowest state found from 14 collinear starts. On the structure relaxed from parallel spins, rougher runs with fewer k-points give the states these energies in meV per magnetic atom: parallel, 0; no moments, +4.9. With the full k-points, and relaxed only where that promised a gain, the best other state lies 6.1 meV per magnetic atom higher. The atoms that count as magnetic here are half of the Cu.", "The Cu ions lie on a symmetry axis with their d level partly filled. Uniform strains that split it led to no clearly lower state, but no run started from a Jahn–Teller distortion that alternates from ion to ion. So r²SCAN could have missed a gap that needs such a distortion, or an order of the orbitals or charges.", "Band gap (r²SCAN): none, so it is a metal. Its Fermi level lies about 0.2 eV below a gap of about 1.3 eV, with 2 holes between them for every 29 atoms. The density of states at the Fermi level, averaged over about 0.1 eV, is 0.60 per eV per atom. Its spin polarisation is 65%, in favour of the minority spin. It is on the verge of being a half-metal, and isn't counted as one: the majority spin has a gap of 1.47 eV, with the Fermi level within 0.05 eV of its lower edge.", "In r²SCAN it is a metal with spin–orbit coupling and without it. The coupling raises the density of states at the Fermi level by 0.02 per eV per atom, to 0.62.", "Spin moments in μB with the coupling (and without it, on the same k-mesh), started from the ground state's own along c: Cu 0.04 to 0.15 (0.04 to 0.15), net 1.86 (1.93) per formula unit. Orbital moments aren't counted.", "In r²SCAN the coupling raises the formation energy by 0.002 eV per atom, to −0.308."]}, "run_times": {"this_calculation": ["r²SCAN single point, 7 runs (29 atoms): from 45 s (4×4×4 k-mesh, light settings) to 2.6 min (3×3×3 k-mesh, spin-polarised) on 4 vCPUs (Intel Xeon), summing to 12 min.", "r²SCAN single point, 15 runs: from 18 s (29 atoms, 6×6×6 k-mesh) to 6.2 min (29 atoms, 3×3×3 k-mesh, spin-polarised, light settings) on 16 vCPUs, summing to 31 min.", "r²SCAN relaxation (29 atoms, 5×5×5 k-mesh, spin-polarised, 7 steps): 2.6 min on 16 vCPUs (AMD EPYC).", "r²SCAN single point with band energies, 3 runs (29 atoms, 6×6×6 k-mesh, spin-polarised): from 1.7 min (bands at 23 k-points) to 2.2 min (bands at 31 k-points) on 16 vCPUs (AMD EPYC), summing to 6.1 min.", "r²SCAN single point with density of states (29 atoms, 32 k-points, 256-point k-mesh for the density of states, spin-polarised): 48 s on 16 vCPUs (AMD EPYC).", "r²SCAN+SOC single point with density of states (29 atoms, 32 k-points, 256-point k-mesh for the density of states): 20 min on 16 vCPUs (Intel Xeon).", "Together these used 17 vCPU-hours."]}}